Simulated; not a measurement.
{"formula": "NaLi2CuH4", "space_group": "I-42m", "property": "spin–orbit splittings at the band edges", "method": {"name": "r²SCAN with spin–orbit coupling", "program": "dft", "known_error": "In our tests on 11 semiconductors with no atom heavier than tellurium, r²SCAN's split-off energies were typically 5% under the measured ones (in Carrier and Wei, arXiv:cond-mat/0403409), while its gaps are usually too narrow, and its spin splittings have had only one test against measurement (Sakano et al., arXiv:1205.3005)."}, "notes": ["The bands, and so the gap, were made self-consistent with spin–orbit coupling, with no atom moved.", "Coordinates of k are in the reciprocal axes of the conventional cell.", "The remaining notes are on the crystal's structure and ground state.", "The gap in r²SCAN is typically 20 to 30% too narrow, by our tests."], "values": {"r²SCAN_gap_without_the_coupling_eV": 2.53, "r²SCAN_gap_with_the_coupling_eV": 2.53, "valence_top_at": "Γ", "conduction_bottom_at": "zone-boundary point k = (0.5, 0.5, 0)", "valence_spin_splitting_meV": 0, "valence_spin_splitting_coefficient_α_eV_Å": "under 0.05", "conduction_spin_splitting_meV": 0, "conduction_spin_splitting_coefficient_α_eV_Å": "under 0.05"}, "structure": {"cell": {"a": 4.785, "c": 6.928}, "sites": [["Na", "2a", 0, 0, 0], ["Li", "4d", 0, 0.5, 0.25], ["Cu", "2b", 0, 0, 0.5], ["H", "8i", 0.1953, 0.1953, 0.3656]], "relaxed_in": "r²SCAN", "starting_structure": "a calculated one from the Alexandria database"}, "ground_state": {"method": "r²SCAN", "program": "dft", "energy_above_hull_meV_per_atom": 27, "magnetic_order": "none"}, "notes_on_the_results": {"notes": ["Without the coupling, neither edge is a threefold level that lies clear of the other bands, so no split-off energy is given.", "Spins at the valence edge: the band's two branches lie within 1 meV of each other. Near Γ they have no splitting that is linear in k, or one with a coefficient under 0.05 eV Å. The fit gives about 0.036, which is too small to be resolved here.", "Spins at the conduction edge: the band's two branches lie within 1 meV of each other. Near the zone-boundary point k = (0.5, 0.5, 0) they have no splitting that is linear in k, or one with a coefficient under 0.05 eV Å. The fit gives about 0.016, which is too small to be resolved here."]}, "run_times": {"this_property": ["r²SCAN+SOC single point with band energies (8 atoms, 5×5×5 k-mesh, with a search for the band edges over many further k-points): 7 s on 16 vCPUs (Intel Xeon)."]}}